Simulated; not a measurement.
{"formula": "FeAl2O4", "space_group": "Fd-3m", "property": "relaxed structure and ground state", "method": {"name": "rev-vdW-DF2", "program": "VASP 6.6.1", "in_general": "The crystal is relaxed with density functional theory in VASP, a plane-wave PAW code, using rev-vdW-DF2, a nonlocal van der Waals functional, with spin. DFT starts from a learned potential's guess (PET-MAD or PET-OMat) where that lies near the starting structure, and from the starting structure too where the guess goes far. A few collinear magnetic orders are tried wherever a moment survives, and the relaxation keeps the starting symmetry unless such an order lowers it. All this is at 0 K, for perfectly ordered crystals, without zero-point energy, spin–orbit coupling or a Hubbard U. VASP gives the energies, forces and stresses, and our own optimiser moves the atoms and the cell, with the stress corrected for the finite cutoff.", "caveats": ["This functional's exchange is a GGA's, which makes a magnetic insulator's gap far too narrow, or closes it. In our test rev-vdW-DF2 gave NiCl₂ 1.0 eV, where HSE06 gave 4.2.", "The ground state's runs didn't search the filling of the open d or f shell, so a state of lower energy, perhaps with a gap, may have been missed."]}, "notes": ["This functional's exchange is a GGA's, which makes a magnetic insulator's gap far too narrow, or closes it. In our test rev-vdW-DF2 gave NiCl₂ 1.0 eV, where HSE06 gave 4.2."], "values": {"volume_Å3_per_atom": 9.74, "density_g_per_cm3": 4.23, "formation_energy_eV_per_atom": -2.567, "band_gap_eV": 0.0, "magnetic_order": "antiferromagnetic", "net_spin_moment_μB_per_formula_unit": 0.0, "largest_atomic_spin_moment_μB": 3.14}, "structure": {"origin_choice": 2, "cell": {"a": 8.171}, "sites": [["Fe", "8a", 0.125, 0.125, 0.125], ["Al", "16d", 0.5, 0.5, 0.5], ["O", "32e", 0.2649, 0.2649, 0.2649]], "relaxed_in": "rev-vdW-DF2", "starting_structure": "a calculated one from the Materials Project", "before_relaxation": {"space_group": "Fd-3m", "origin_choice": 2, "cell": {"a": 8.127}, "sites": [["Fe", "8a", 0.125, 0.125, 0.125], ["Al", "16d", 0.5, 0.5, 0.5], ["O", "32e", 0.2652, 0.2652, 0.2652]]}}, "notes_on_the_results": {"notes": ["Relaxed FeAl₂O₄: space group Fd-3m, 14 atoms in the primitive cell, 9.74 Å³ per atom, 4.23 g/cm³", "Neighbours: Fe has 4 O at 1.98 Å [FeO₄ tetrahedron]. Al has 6 O at 1.93 Å [AlO₆ octahedron, angles 83 to 97°]. O has 3 Al at 1.93 Å and 1 Fe at 1.98 Å. The shortest Al–Al distance is 2.89 Å, Fe–Al 3.39 Å and Fe–Fe 3.54 Å.", "Formation energy: −2.567 eV per atom, from ferromagnetic bcc Fe (space group Im-3m), fcc Al (space group Fm-3m) and O₂ molecules.", "Magnetism: antiferromagnetic, with no net moment. Spins are opposed in all of the Fe–Fe pairs at 3.54 Å. The spins form alternating (100) layers, 2.0 Å apart. The moments within atomic spheres, whose radii are about 0.4 of each atom's shortest bond and so grow with it, are Fe ±3.14, O ±0.07 μB.", "This is the lowest state found from 14 collinear starts. On the structure relaxed from parallel spins, rougher runs with fewer k-points give the states these energies in meV per Fe, by the share of Fe–Fe pairs that are opposed: this order (all at 3.54 Å), −34; 3/4 at 3.54 Å, −18.6; half at 3.54 Å, −0.7; parallel, 0. With the full k-points, and relaxed only where that promised a gain, this state lies 34 meV per Fe below parallel spins. Relaxing this order promised next to no gain, so its structure is the one to which the parallel start relaxed. The list leaves out further states, from +0.5 up.", "The Fe ions lie on a symmetry axis with their d level partly filled. Uniform strains that split it led to no clearly lower state, but no run started from a Jahn–Teller distortion that alternates from ion to ion. So rev-vdW-DF2 could have missed a gap that needs such a distortion, or an order of the orbitals or charges.", "Band gap (rev-vdW-DF2): none, so it is a metal. The density of states at the Fermi level, averaged over about 0.1 eV, is 1.17 per eV per atom."]}, "run_times": {"this_calculation": ["VASP, rev-vdW-DF2 single point, 21 runs (14 atoms): from 26 s (5×5×5 k-mesh, light settings) to 2.9 min (7×7×7 k-mesh, spin-polarised) on 16 vCPUs, summing to 24 min.", "VASP, rev-vdW-DF2 single point, 3 runs (28 atoms, 64 k-points, spin-polarised, light settings): 1.9 to 5.8 min each on 32 vCPUs, summing to 11 min.", "The learned potential PET-OMat, finite-difference Hessian to precondition DFT's relaxation (14 atoms): 13 s on 4 vCPUs (Intel Xeon).", "VASP, rev-vdW-DF2 relaxation (14 atoms, 5×5×5 k-mesh, spin-polarised, 3 steps): 2.5 min on 16 vCPUs (Intel Xeon).", "VASP, rev-vdW-DF2 single point with band energies (14 atoms, 7×7×7 k-mesh, bands at 47 k-points, spin-polarised): 4.3 min on 16 vCPUs (AMD EPYC).", "Together these used 14 vCPU-hours."]}}